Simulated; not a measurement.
{"formula": "Sr7Sb3O2", "space_group": "I4/mmm", "property": "Mössbauer parameters", "of": {"nucleus": "121Sb"}, "method": {"name": "r²SCAN+rVV10", "program": "dft", "known_error": "In our tests its isomer shifts missed 16 measured ones by 0.5 mm/s on average, and its quadrupole couplings missed 83 measured ones of various elements, three of them Sb's, by 10% in the median."}, "notes": ["The parameters are for atoms at rest. Velocities are for the γ ray of 37.13 keV. The coupling is eQVzz, for the ground level's tabulated quadrupole moment Q of −543 mb (Stone, IAEA, INDC(NDS)-0833, 2021). A site's number counts its element's sites in the structure's order.", "The isomer shift is against InSb, from the density at the nucleus by a straight line that is fitted to the measured shifts of 16 sites. In our tests that line put InSb itself at +0.47 mm/s, and not at zero. How well it ranks similar crystals hasn't been tested.", "Spin–orbit coupling is left out, which can move the gradients at and beside Sb. In our tests it moved some heavy elements' by next to nothing, and Bi's in Bi₂Se₃ by over half."], "values": {"sites": {"Sb1": {"isomer_shift_mm_per_s": 1.75, "quadrupole_coupling_mm_per_s": -0.21, "Vzz_1e21_V_per_m2": 0.48, "asymmetry": 0, "Vzz_axis": "along c"}, "Sb2": {"isomer_shift_mm_per_s": 1.65, "quadrupole_coupling_mm_per_s": 1.73, "Vzz_1e21_V_per_m2": -3.94, "asymmetry": 0, "Vzz_axis": "along c (towards a neighbouring Sr)"}}, "mean_isomer_shift_mm_per_s": 1.68}, "structure": {"cell": {"a": 5.004, "c": 27.47}, "sites": [["Sr", "2a", 0, 0, 0], ["Sr", "4e", 0, 0, 0.2004], ["Sr", "8g", 0, 0.5, 0.0945], ["Sb", "2b", 0, 0, 0.5], ["Sb", "4e", 0, 0, 0.3212], ["O", "4e", 0, 0, 0.0917]], "relaxed_in": "r²SCAN+rVV10", "starting_structure": "a calculated one from the Alexandria database"}, "ground_state": {"method": "r²SCAN+rVV10", "program": "dft", "energy_above_hull_meV_per_atom": 53, "magnetic_order": "none"}, "notes_on_the_results": {"notes": ["By Löwdin's projections, Sb1's valence shell holds 1.42 s and 3.86 p electrons, of which the p orbital along the axis of Vzz holds 1.29 electrons, and the two across it 1.29 each on average; Sb2's valence shell holds 1.44 s and 4.01 p electrons, of which the p orbital along the axis of Vzz holds 1.35 electrons, and the two across it 1.33 each on average. These counts move charge from anions to cations, so they compare only between sites with like neighbours, and to about 0.03 electron. In our tests an imbalance of under 0.2 electron followed the gradient poorly. In a few test crystals an s electron was worth about −19 mm/s of shift, and a p electron +1."]}, "run_times": {"this_property": ["r²SCAN+rVV10 single point with electric field gradients (12 atoms, 675 k-points): 15 s on 16 vCPUs (AMD EPYC).", "r²SCAN+rVV10 single point with electric field gradients (12 atoms, 256 k-points): 29 s on 4 vCPUs (AMD EPYC).", "r²SCAN+rVV10 single point (12 atoms, 256 k-points): 39 s on 4 vCPUs (AMD EPYC).", "Together these used 8.5 vCPU-minutes."]}}